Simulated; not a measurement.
{"formula": "Na5At4Cl", "space_group": "I4/mmm", "property": "band gap", "method": {"name": "HSE06, without phonons or spin–orbit coupling, but for the values that name the coupling", "program": "dft", "known_error": "We have no test against measurement on compounds of At, and in our tests on ten ionic halides to which it gave 4 to 6 eV, HSE06 was 1.1 to 2.6 eV narrower than the measured band gap."}, "notes": ["The change that spin–orbit coupling makes to the gap is from HSE06 made self-consistent with it.", "The remaining notes are on the crystal's structure and ground state.", "Nearly all the compounds of At from which the hull is built are copies of like elements' compounds, so a missing competing phase is likelier than usual.", "Spin–orbit coupling, left out unless a result names it, is strong in At. In our r²SCAN tests it raised four astatides' formation energies by 0.2 eV per At atom, lowered KAtF₄'s by as much, and narrowed the astatides' gaps by up to 0.9 eV."], "values": {"band_gap_eV": 3.55, "gap_type": "direct", "valence_top_at": "Γ", "conduction_bottom_at": "Γ", "least_direct_gap_eV": 3.55, "band_gap_with_spin_orbit_eV": 2.57, "least_direct_gap_with_spin_orbit_eV": 2.57}, "structure": {"cell": {"a": 4.566, "c": 31.992}, "sites": [["Na", "2a", 0, 0, 0], ["Na", "4e", 0, 0, 0.2014], ["Na", "4e", 0, 0, 0.4133], ["At", "4e", 0, 0, 0.0971], ["At", "4e", 0, 0, 0.3039], ["Cl", "2b", 0, 0, 0.5]], "relaxed_in": "r²SCAN+rVV10", "starting_structure": "a guess, made by putting other elements into another crystal's structure, with its cell estimated from like compounds, by learned potentials and a fit to DFT's volumes"}, "ground_state": {"method": "r²SCAN+rVV10", "program": "dft", "energy_above_hull_meV_per_atom": 39, "band_gap_eV": 3.28, "band_gap_with_spin_orbit_eV": 2.4, "magnetic_order": "none"}, "run_times": {"this_property": ["HSE06 single point with band energies (10 atoms, 25 k-points, bands at 2 k-points): 12 s on 16 vCPUs (AMD EPYC).", "HSE06 single point (10 atoms, 25 k-points): 29 s on 16 vCPUs (Intel Xeon).", "HSE06+SOC single point (10 atoms, 25 k-points): 4.7 min on 16 vCPUs (Intel Xeon).", "Together these used 86 vCPU-minutes."]}}